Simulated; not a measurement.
{"material": "VAu₂ on GaN(000-1)", "family": "contacts to nitride semiconductors", "design": {"semiconductor": "GaN", "face": "(000-1)", "contact": "VAu2"}, "name": "VAu₂ on GaN(000-1)", "semiconductor": "GaN", "semiconductor_face": "(000-1)", "contact": "VAu2", "contact_structure": "relaxed from COD 1510476", "contact_space_group": "Cmcm", "spin": "none, so any magnetic order is left out", "terminating_element": null, "segregated_element": null, "method": "Periodic cells of alternating semiconductor and contact, each with two interfaces and its own orientation of the contact, which takes the strain. The learned potential PET-MAD chose each cell's endings and arrangement. Our DFT code then relaxed all but the semiconductor's middle in r²SCAN (PAW, 480 eV). A barrier joins r²SCAN's Fermi level to the bulk's HSE06 band edges through the electrostatic potential in that middle, with spin–orbit coupling in the valence edge. It is the named face's, and the interface energy is the mean of that face's and the opposite one's. The interface energy is against the bulk semiconductor and the strained contact, whose strain energy is the learned potential's, at the chemical potentials given, which are in the middle of any range that is left free, and against the pure element for any added atoms. That with no reservoir has each cell at the potentials that favour it least, of those that the two crystals allow. A relaxation has settled once its forces are under 0.12 eV/Å and the next step promises under 0.03 eV, or once they are under 0.35 eV/Å and two steps have gained under 0.03 eV.", "check_against_measurements": {"summary": "This method failed its comparison with measurements on such contacts. Against published electron barriers of 13 contacts on GaN and AlN, it was 1.16 eV off (root mean square), though studies of n-type and p-type layers differ by more than that among themselves. Within one study, the difference between two contacts was 1.00 eV off, which is worse than the 0.42 eV of predicting none. AlGaN₂, BN, most compounds and interface energies are unchecked. That comparison came before the search was made to favour stoichiometric faces, and a rerun of most of its cases was still worse than predicting none. The calculated gaps of GaN and AlN are 3.15 and 5.61 eV, against a measured 3.43 (Liu et al., MRS Proceedings) and 6.02 (Physical Review B 82, 075208, 2010). So these values are this method's, and aren't known to be a real contact's.", "properties": {}}, "notes": ["with one cell, the barrier is that of the arrangement found, and another search could give a different one", "on this polar face the barrier is rough, as the potential's slope in the semiconductor's middle is followed in a straight line to the face", "every interface is clean and at 0 K; the search lets the outer 3 to 4 Å of each crystal mix, which for a reactive metal can take up most or all of the contact, as that may be only 11 Å thick", "the search is short and can miss the lowest arrangement, and the barriers have no image lowering or band bending", "the k-mesh is shifted to leave out the zone's centre, so states at a band's very edge aren't sampled; a negative barrier means that the Fermi level lies in the band, and its size is rough", "VASP supplied the band edges' small steps from the k-mesh to the true extrema, and the spin–orbit shift", "in choosing the cells, any more or less N than a stoichiometric face has was priced at whichever end of the semiconductor's range of chemical potentials favours it least", "the search could add or remove outer atoms, so the element that meets the contact needn't be the one that usually ends this face"], "electron_barrier_eV": 1.48, "hole_barrier_eV": 1.67, "hse06_band_gap_eV": 3.15, "interface_energy_J_per_m2": 1.34, "interface_energy_with_no_reservoir_J_per_m2": 1.34, "values_are": "means over the cells", "cells_without_a_result": 0, "barrier_standard_error_eV": 0.27, "barrier_standard_error_is": "from the 0.27 eV by which such a contact's cells usually scatter", "chemical_potentials_against_the_elements_eV": {"Ga": -0.65, "N": -0.65, "V": 0.02, "Au": 0.02}, "cells": [{"contact_face": "(001)", "contact_strains_percent": [0.3, -0.3], "area_angstrom2": 61.6, "formula": "Au36Ga63N63V16", "electron_barrier_eV": 1.48, "hole_barrier_eV": 1.67, "interface_energy_J_per_m2": 1.34, "rough_electron_barrier_at_the_opposite_face_eV": 0.98, "k_mesh": [4, 4, 1], "largest_force_eV_per_angstrom": 0.107, "relaxation_settled": true, "thickest_mixed_layer_angstrom": 0.0, "contact_atoms": 52, "contact_atoms_over_3.6_angstrom_from_the_semiconductors": 36, "structure_from_the_learned_potential": {"lattice_angstrom": [[6.377, 5.523, 0.0], [-7.971, 2.761, 0.0], [-1.465, 2.397, 37.889]], "species": ["V", "V", "V", "Au", "Au", "Au", "Au", "Au", "Au", "V", "Au", "Au", "Au", "Au", "Au", "Au", "Au", "V", "N", "Ga", "Ga", "Ga", "Ga", "Ga", "Ga", "Ga", "N", "N", "N", "N", "N", "N", "Ga", "Ga", "Ga", "Ga", "Ga", "Ga", "Ga", "N", "N", "N", "N", "N", "N", "N", "Ga", "Ga", "Ga", "Ga", "Ga", "Ga", "Ga", "N", "N", "N", "N", "N", "N", "N", "Ga", "Ga", "Ga", "Ga", "Ga", "Ga", "Ga", "N", "N", "N", "N", "N", "N", "N", "Ga", "Ga", "Ga", "Ga", "Ga", "Ga", "Ga", "N", "N", "N", "N", "N", "N", "N", "Ga", "Ga", "Ga", "Ga", "Ga", "Ga", "Ga", "N", "N", "N", "N", "N", "N", "N", "Ga", "Ga", "Ga", "Ga", "Ga", "Ga", "Ga", "N", "N", "N", "N", "N", "N", "N", "Ga", "Ga", "Ga", "Ga", "Ga", "Ga", "Ga", "N", "N", "N", "N", "N", "N", "N", "Ga", "Ga", "Ga", "Ga", "Ga", "Ga", "Ga", "N", "N", "N", "N", "N", "N", "N", "V", "V", "Au", "Au", "Au", "Au", "Au", "Au", "Au", "Au", "Au", "Au", "Au", "V", "V", "V", "Au", "Au", "Au", "Au", "Au", "Au", "V", "V", "V", "V", "V", "V", "Au", "Au", "Au", "Au", "Au", "Au"], "cartesian_positions_angstrom": [[-4.047, 4.692, -15.967], [0.732, 5.645, -16.003], [-0.879, 1.03, -15.839], [-1.88, 6.635, -15.684], [-3.533, 1.996, -15.657], [-6.201, 3.0, -15.625], [3.443, 4.768, -15.582], [1.247, 3.02, -15.536], [-1.376, 3.893, -15.518], [0.527, 1.403, -13.456], [-2.049, 2.102, -13.258], [-0.332, 6.424, -13.27], [-2.586, 4.856, -13.168], [-4.827, 2.924, -13.186], [2.26, 5.604, -13.138], [2.761, 2.89, -13.142], [5.124, 4.958, -13.088], [0.131, 3.571, -12.838], [0.021, 3.706, -10.828], [-1.681, 2.698, -10.818], [0.007, 5.66, -10.829], [1.707, 2.679, -10.819], [6.34, 5.523, -10.826], [-3.164, 5.525, -10.763], [-4.773, 2.763, -10.715], [3.19, 5.502, -10.735], [-6.403, 3.666, -10.074], [-3.169, 3.684, -10.055], [-1.588, 6.455, -10.059], [-1.604, 0.921, -10.046], [3.201, 3.665, -10.052], [1.598, 6.439, -10.048], [-6.391, 3.661, -8.12], [-1.603, 6.448, -8.117], [-3.194, 3.689, -8.108], [-1.592, 0.904, -8.108], [3.203, 3.683, -8.106], [1.607, 6.445, -8.103], [0.002, 3.679, -7.82], [1.603, 2.749, -7.489], [-4.786, 2.763, -7.48], [-0.001, 5.529, -7.483], [-1.601, 2.754, -7.481], [3.188, 5.518, -7.471], [6.375, 5.516, -7.47], [-3.185, 5.52, -7.472], [-4.783, 2.762, -5.513], [-3.183, 5.522, -5.51], [-1.612, 2.749, -5.476], [0.0, 5.544, -5.478], [-0.001, 0.001, -5.51], [1.615, 2.748, -5.48], [3.188, 5.518, -5.509], [-6.377, 3.676, -4.883], [3.193, 3.679, -4.883], [-3.192, 3.682, -4.883], [-1.596, 6.446, -4.881], [-1.596, 0.915, -4.882], [0.001, 3.68, -4.906], [1.598, 6.446, -4.884], [-6.377, 3.682, -2.917], [3.188, 3.682, -2.917], [-3.188, 3.682, -2.917], [-1.594, 6.443, -2.917], [-1.594, 0.92, -2.917], [0.0, 3.682, -2.917], [1.594, 6.443, -2.917], [-4.783, 2.761, -2.277], [-3.188, 5.522, -2.277], [-1.594, 2.761, -2.277], [0.0, 5.522, -2.277], [0.0, 0.0, -2.277], [1.594, 2.761, -2.277], [3.188, 5.522, -2.277], [-4.783, 2.761, -0.32], [-3.188, 5.522, -0.32], [-1.594, 2.761, -0.32], [0.0, 5.522, -0.32], [0.0, 0.0, -0.32], [1.594, 2.761, -0.32], [3.188, 5.522, -0.32], [-6.377, 3.682, 0.32], [3.188, 3.682, 0.32], [-3.188, 3.682, 0.32], [-1.594, 6.443, 0.32], [-1.594, 0.92, 0.32], [0.0, 3.682, 0.32], [1.594, 6.443, 0.32], [-6.377, 3.682, 2.277], [3.188, 3.682, 2.277], [-3.188, 3.682, 2.277], [-1.594, 6.443, 2.277], [-1.594, 0.92, 2.277], [0.0, 3.682, 2.277], [1.594, 6.443, 2.277], [-4.783, 2.761, 2.917], [-3.188, 5.522, 2.917], [-1.594, 2.761, 2.917], [0.0, 5.522, 2.917], [0.0, 0.0, 2.917], [1.594, 2.761, 2.917], [3.188, 5.522, 2.917], [-4.782, 2.763, 4.869], [-3.187, 5.523, 4.869], [-1.592, 2.767, 4.869], [0.003, 5.524, 4.869], [0.002, 0.002, 4.866], [1.591, 2.764, 4.874], [3.188, 5.526, 4.87], [-6.378, 3.68, 5.507], [3.19, 3.684, 5.5], [-3.188, 3.681, 5.51], [-1.592, 6.446, 5.502], [-1.592, 0.924, 5.502], [-0.004, 3.687, 5.516], [1.592, 6.445, 5.511], [-1.589, 6.441, 7.448], [-1.595, 0.93, 7.448], [3.188, 3.684, 7.45], [-6.364, 3.682, 7.462], [-3.189, 3.668, 7.467], [1.582, 6.462, 7.468], [-0.002, 3.689, 7.476], [1.597, 2.761, 8.068], [3.188, 5.535, 8.072], [-3.178, 5.523, 8.074], [6.366, 5.519, 8.093], [-1.593, 2.752, 8.115], [-0.009, 5.537, 8.123], [-4.78, 2.768, 8.12], [3.134, 5.532, 10.005], [-3.205, 5.485, 10.009], [1.586, 2.725, 10.033], [-7.936, 2.78, 10.025], [-1.602, 2.793, 10.084], [0.025, 5.529, 10.098], [-4.775, 2.778, 10.126], [3.184, 3.682, 10.533], [0.019, 3.682, 10.597], [-6.384, 3.676, 10.65], [1.6, 6.455, 10.675], [-3.169, 3.698, 10.677], [-1.608, 0.903, 10.734], [-1.616, 6.462, 10.752], [4.808, 6.038, 12.542], [-2.055, 6.703, 12.543], [3.284, 3.807, 12.647], [0.262, 3.627, 12.704], [-6.959, 3.478, 12.847], [1.816, 6.481, 12.874], [-2.864, 3.975, 12.881], [-2.562, 1.763, 14.771], [-0.885, 6.351, 14.878], [2.143, 2.686, 14.916], [-5.191, 2.728, 14.992], [4.38, 4.529, 15.014], [-0.489, 3.588, 15.207], [0.129, 0.862, 15.301], [-3.023, 4.628, 15.379], [1.781, 5.406, 15.341], [-3.877, 3.0, 17.485], [-2.269, 7.607, 17.491], [0.924, 3.904, 17.626], [-1.31, 2.093, 17.464], [0.321, 6.684, 17.44], [-4.471, 5.8, 17.468], [2.91, 5.79, 17.116], [-1.875, 4.877, 17.189], [-6.63, 3.925, 17.102], [-2.78, 2.266, 20.116], [-1.168, 6.872, 20.135], [2.05, 3.189, 20.14], [4.088, 4.966, 19.752], [-0.72, 4.017, 19.843], [-5.454, 3.09, 19.744], [1.459, 5.849, 19.836], [-3.292, 4.951, 19.845], [-0.073, 1.263, 19.763]]}, "structure_relaxed_in_r2scan": {"lattice_angstrom": [[6.377, 5.523, 0.0], [-7.971, 2.761, 0.0], [-1.713, 2.43, 37.797]], "species": ["V", "V", "V", "Au", "Au", "Au", "Au", "Au", "Au", "V", "Au", "Au", "Au", "Au", "Au", "Au", "Au", "V", "N", "Ga", "Ga", "Ga", "Ga", "Ga", "Ga", "Ga", "N", "N", "N", "N", "N", "N", "Ga", "Ga", "Ga", "Ga", "Ga", "Ga", "Ga", "N", "N", "N", "N", "N", "N", "N", "Ga", "Ga", "Ga", "Ga", "Ga", "Ga", "Ga", "N", "N", "N", "N", "N", "N", "N", "Ga", "Ga", "Ga", "Ga", "Ga", "Ga", "Ga", "N", "N", "N", "N", "N", "N", "N", "Ga", "Ga", "Ga", "Ga", "Ga", "Ga", "Ga", "N", "N", "N", "N", "N", "N", "N", "Ga", "Ga", "Ga", "Ga", "Ga", "Ga", "Ga", "N", "N", "N", "N", "N", "N", "N", "Ga", "Ga", "Ga", "Ga", "Ga", "Ga", "Ga", "N", "N", "N", "N", "N", "N", "N", "Ga", "Ga", "Ga", "Ga", "Ga", "Ga", "Ga", "N", "N", "N", "N", "N", "N", "N", "Ga", "Ga", "Ga", "Ga", "Ga", "Ga", "Ga", "N", "N", "N", "N", "N", "N", "N", "V", "V", "Au", "Au", "Au", "Au", "Au", "Au", "Au", "Au", "Au", "Au", "Au", "V", "V", "V", "Au", "Au", "Au", "Au", "Au", "Au", "V", "V", "V", "V", "V", "V", "Au", "Au", "Au", "Au", "Au", "Au"], "cartesian_positions_angstrom": [[-3.889, 4.576, -15.917], [0.868, 5.5, -16.002], [-0.727, 0.944, -15.899], [-1.732, 6.533, -15.633], [-3.358, 1.92, -15.615], [-6.04, 2.849, -15.59], [3.617, 4.695, -15.577], [1.483, 2.859, -15.619], [-1.214, 3.782, -15.59], [0.933, 1.478, -13.314], [-1.758, 1.97, -13.178], [-0.078, 6.315, -13.158], [-2.269, 4.676, -13.067], [-4.588, 2.876, -13.169], [2.545, 5.611, -13.146], [3.156, 2.934, -13.077], [5.491, 4.878, -13.093], [0.418, 3.435, -13.301], [-0.041, 3.715, -10.123], [-1.654, 2.782, -10.738], [-0.059, 5.579, -10.707], [1.565, 2.769, -10.803], [6.272, 5.52, -10.728], [-3.232, 5.525, -10.743], [-4.829, 2.771, -10.686], [3.125, 5.538, -10.672], [-6.455, 3.686, -10.106], [-3.24, 3.695, -10.04], [-1.661, 6.456, -10.03], [-1.663, 0.946, -10.033], [3.145, 3.687, -10.052], [1.537, 6.463, -10.022], [-6.427, 3.692, -8.118], [-1.639, 6.453, -8.083], [-3.223, 3.696, -8.089], [-1.637, 0.934, -8.084], [3.154, 3.686, -8.096], [1.554, 6.454, -8.072], [-0.031, 3.695, -8.126], [1.553, 2.768, -7.481], [-4.827, 2.78, -7.468], [-0.04, 5.526, -7.465], [-1.62, 2.779, -7.47], [3.15, 5.528, -7.455], [6.34, 5.535, -7.462], [-3.228, 5.531, -7.451], [-4.806, 2.771, -5.507], [-3.21, 5.528, -5.499], [-1.61, 2.77, -5.508], [-0.021, 5.524, -5.505], [-0.018, 0.007, -5.504], [1.572, 2.766, -5.514], [3.168, 5.527, -5.5], [-6.396, 3.69, -4.874], [3.166, 3.685, -4.873], [-3.206, 3.685, -4.875], [-1.612, 6.449, -4.874], [-1.612, 0.928, -4.875], [-0.016, 3.686, -4.874], [1.574, 6.45, -4.876], [-6.377, 3.682, -2.917], [3.188, 3.682, -2.917], [-3.188, 3.682, -2.917], [-1.594, 6.443, -2.917], [-1.594, 0.92, -2.917], [0.0, 3.682, -2.917], [1.594, 6.443, -2.917], [-4.783, 2.761, -2.277], [-3.188, 5.522, -2.277], [-1.594, 2.761, -2.277], [0.0, 5.522, -2.277], [0.0, 0.0, -2.277], [1.594, 2.761, -2.277], [3.188, 5.522, -2.277], [-4.783, 2.761, -0.32], [-3.188, 5.522, -0.32], [-1.594, 2.761, -0.32], [0.0, 5.522, -0.32], [0.0, 0.0, -0.32], [1.594, 2.761, -0.32], [3.188, 5.522, -0.32], [-6.377, 3.682, 0.32], [3.188, 3.682, 0.32], [-3.188, 3.682, 0.32], [-1.594, 6.443, 0.32], [-1.594, 0.92, 0.32], [0.0, 3.682, 0.32], [1.594, 6.443, 0.32], [-6.377, 3.682, 2.277], [3.188, 3.682, 2.277], [-3.188, 3.682, 2.277], [-1.594, 6.443, 2.277], [-1.594, 0.92, 2.277], [0.0, 3.682, 2.277], [1.594, 6.443, 2.277], [-4.783, 2.761, 2.917], [-3.188, 5.522, 2.917], [-1.594, 2.761, 2.917], [0.0, 5.522, 2.917], [0.0, 0.0, 2.917], [1.594, 2.761, 2.917], [3.188, 5.522, 2.917], [-4.775, 2.761, 4.871], [-3.18, 5.521, 4.87], [-1.585, 2.766, 4.87], [0.009, 5.523, 4.87], [0.009, 0.001, 4.868], [1.598, 2.763, 4.877], [3.193, 5.526, 4.871], [-6.369, 3.679, 5.506], [3.199, 3.684, 5.498], [-3.179, 3.68, 5.51], [-1.584, 6.445, 5.502], [-1.584, 0.924, 5.499], [0.005, 3.688, 5.517], [1.599, 6.445, 5.513], [-1.574, 6.441, 7.45], [-1.582, 0.929, 7.446], [3.207, 3.684, 7.449], [-6.351, 3.68, 7.462], [-3.172, 3.67, 7.467], [1.598, 6.462, 7.472], [0.012, 3.692, 7.48], [1.614, 2.762, 8.061], [3.205, 5.534, 8.074], [-3.16, 5.523, 8.076], [6.38, 5.52, 8.091], [-1.576, 2.75, 8.118], [0.006, 5.54, 8.133], [-4.762, 2.771, 8.12], [3.154, 5.521, 10.011], [-3.186, 5.488, 10.019], [1.611, 2.73, 10.02], [-7.92, 2.784, 10.027], [-1.579, 2.799, 10.088], [0.044, 5.533, 10.115], [-4.747, 2.787, 10.123], [3.208, 3.678, 10.545], [0.042, 3.685, 10.597], [-6.36, 3.68, 10.646], [1.626, 6.461, 10.679], [-3.14, 3.706, 10.688], [-1.588, 0.905, 10.762], [-1.597, 6.473, 10.78], [4.804, 6.05, 12.57], [-2.034, 6.776, 12.561], [3.306, 3.784, 12.65], [0.384, 3.521, 12.69], [-6.903, 3.472, 12.825], [1.931, 6.587, 12.826], [-2.652, 3.985, 12.867], [-2.573, 1.765, 14.78], [-0.895, 6.354, 14.84], [2.131, 2.698, 14.896], [-5.22, 2.711, 15.002], [4.392, 4.535, 15.006], [-0.522, 3.61, 15.138], [0.133, 0.846, 15.332], [-3.017, 4.626, 15.412], [1.823, 5.459, 15.353], [-3.961, 3.016, 17.491], [-2.379, 7.658, 17.498], [0.836, 3.965, 17.546], [-1.378, 2.14, 17.419], [0.216, 6.732, 17.418], [-4.574, 5.838, 17.433], [2.817, 5.812, 17.037], [-2.025, 4.904, 17.074], [-6.746, 3.952, 17.061], [-2.851, 2.179, 20.08], [-1.255, 6.791, 20.029], [1.93, 3.109, 20.079], [4.0, 4.834, 19.746], [-0.806, 3.922, 19.735], [-5.554, 2.997, 19.714], [1.398, 5.765, 19.776], [-3.391, 4.844, 19.75], [-0.179, 1.176, 19.725]]}}], "run_times": ["structure search with the learned potential PET-MAD (178 atoms): 901 s on 16 vCPUs (AMD EPYC).", "r²SCAN relaxation in our DFT code (178 atoms): 887 s on 16 vCPUs (Intel Xeon).", "r²SCAN single point in our DFT code (178 atoms): 2,596 s on 16 vCPUs (Intel Xeon)."]}